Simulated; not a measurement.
{"formula": "CaNiAs2", "space_group": "P4/nmm", "property": "orbital make-up of the electronic states", "method": {"name": "r²SCAN, with Löwdin's projections of the states", "program": "our DFT code", "known_error": "In our tests on 61 crystals, our DFT code and VASP agreed within 0.05 eV on a centre and 1 point on a share nine times in ten, but another choice of orbitals often changes a share by 10 to 60% of itself, and typically moves a centre by 0.1 eV, or by 0.3 for an early metal's d and 0.7 for a metal's p."}, "notes": ["Our DFT code projects the states on free atoms' orbitals, made orthogonal by Löwdin's method, and our own script averages over energy, so counts and shares are approximate.", "A shell's centre is the mean energy of the middle 80% of its filled states, over all its element's atoms, and its marks are the means around their 10% and 90% points. Its count includes its share of the bonds, so a formally empty shell has one too.", "Energies are from the Fermi level, and states are counted down to −12 eV, or −17 for As 4s and As 4p. A shell may have gaps between its marks, so its centre is a mean and needn't be a level. Weight in a distant band can pull a mark far out, and the centre too.", "Densities of states are of both spins, and are converged to about 5%, except beside narrow peaks and in dips. Those at the Fermi level are averaged over about 0.1 eV, so beside a steep edge they take in its tail.", "The rest of the states lies in shells that aren't named, such as most elements' outer s, or in no orbital, as between the atoms. Most metals' empty p shells aren't projected on, so their neighbours' counts and shares take in part of that weight.", "The empty d shell of Ca is projected on for the shares, and not for the counts.", "The d shell of Ca is wide enough to take in part of the neighbours' states, so its weight at the Fermi level can be too high."], "values": {"filled_shells": {"Ni 3d": {"electrons_per_atom": 8.9, "centre_eV": -2.28, "lower_mark_eV": -4.1, "upper_mark_eV": -0.8}, "As 4s": {"electrons_per_atom": 1.8, "centre_eV": -11.09, "lower_mark_eV": -12.6, "upper_mark_eV": -6.1}, "As 4p": {"electrons_per_atom": 3.9, "centre_eV": -3.25, "lower_mark_eV": -5.9, "upper_mark_eV": -0.7}}, "states_at_the_fermi_level_per_eV_per_atom": 0.52, "mean_states_per_eV_per_atom_in_ranges_from_the_fermi_level": {"−1.5 to 0 eV": 0.61, "−0.3 to 0 eV": 0.6, "0 to 0.3 eV": 0.51, "0 to 1.5 eV": 0.4}, "shares_at_the_fermi_level_percent": {"As 4p": 43, "Ni 3d": 35, "Ca 3d": 15, "As 4s": 2, "the rest": 5}, "states_at_the_fermi_level_per_eV_per_atom_of_its_element": {"Ca 3d": 0.31, "Ni 3d": 0.73, "As 4s": 0.021, "As 4p": 0.45}}, "structure": {"origin_choice": 2, "cell": {"a": 3.947, "c": 9.834}, "sites": [["Ca", "2c", 0.25, 0.25, 0.2626], ["Ni", "2a", 0.75, 0.25, 0], ["As", "2b", 0.75, 0.25, 0.5], ["As", "2c", 0.25, 0.25, 0.8733]], "relaxed_in": "r²SCAN", "starting_structure": "a calculated one from the Alexandria database"}, "ground_state": {"method": "r²SCAN", "program": "our DFT code", "energy_above_hull_meV_per_atom": 48, "magnetic_order": "none"}, "notes_on_the_results": {"notes": ["Within 1.5 eV of the Fermi level the density of states, per eV and atom and averaged over about 0.1 eV, is highest (1.02) at the lower end of that range. Within 1.5 eV of the Fermi level it is lowest (0.18) at the upper end of that range.", "The remaining notes are on the crystal's structure and ground state.", "Another structure of this formula, one from Alexandria in space group Cmcm, lies 9 meV per atom below the crystal."]}, "run_times": {"this_property": ["Our DFT code, r²SCAN single point with density of states, 2 runs (8 atoms, 324 k-points, 2,023-point k-mesh for the density of states): 7 to 8 s each on 16 vCPUs (AMD EPYC).", "Of these, the runs added for the analysis of the shells (methods run: r²SCAN) used 1.9 vCPU-minutes.", "Of these, the runs added for the analysis of the Fermi level (methods run: r²SCAN) used 2.1 vCPU-minutes.", "A calculation may also rest on runs that weren't added for it."]}}